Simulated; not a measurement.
{"material": "amorphous Zr₀.₈Sc₀.₂O₁.₁₆N₀.₅ on GaN", "family": "amorphous insulators on GaN and silicon carbide", "design": {"channel": "GaN", "host": "Zr", "guest": "Sc", "share": 0.2, "nitrogen": 0.3}, "what": "one cell of amorphous Zr₀.₈Sc₀.₂O₁.₁₆N₀.₅", "formula": "Sc8Zr32N20O46", "method": "Quenched from the melt with the learned potential PET-MAD, which also gave the vibrations, and relaxed with its cell in r²SCAN (our DFT code). The gap with vibrations is from one snapshot, so its difference from the gap at rest is noisy. A gap is at Γ. It passes over one filled level for every 20 anions, and up to as many empty ones that are spread over fewer than ten atoms. The optical permittivity is from r²SCAN in VASP.", "check_against_measurements": {"summary": "Barriers for holes were compared with 18 photoemission values from three groups, mostly of simple oxides on GaN. A change of insulator within one group's values was 0.63 eV off, against 1.03 eV for predicting no change, but among the metal oxides alone it was hardly better than predicting no change. Barriers for electrons failed the same check (1.6 eV off, no better than no change), and oxynitrides, the interface's own dipole and the other properties are unchecked.", "properties": {"barrier for holes": {"bar": "missed, with an error in a change of 0.63 eV, where 0.5 was allowed and predicting no change gives 1.03", "least_change_taken_as_resolved": "0.65 eV"}}, "failed": {"barrier for electrons": "an error in a change of 1.63 eV, against a bar of 0.50 and 1.60 for predicting no change"}}, "known_limit": "Against 12 measured cases on GaN and SiC, ten of this method's conduction edges were within about 0.8 eV, as often high as low. MgO's was about 3 eV too low, and that of an oxide of Al and Ti 1.5 eV too high. So a change in the barrier for electrons between insulators was no better than predicting none.", "caveats": ["By our own rule, a cell is partly crystallised if its cations' strongest Bragg peak is over half a perfect crystal's. Glassy ones have 0.15 to 0.4 of it, and some lie between.", "The hybrid's gaps of these glasses can miss those of real films by about 2 eV either way. Silica's is 9.9 eV against a measured 8.9 (Afanas'ev and Stesmans, 2000), and MgO's barriers on GaN are 2.3 eV for holes and 0.1 for electrons, against a measured 1.2 and 2.8 (Supardan and colleagues, 2019)."], "quench_ps": 13.8, "partly_crystallised": false, "density_g_cm3": 5.148, "optical_permittivity_zz": 5.548, "gap_ev": {"r2scan": 3.089, "hse06": 3.909, "dielectric_dependent_pbe0": 4.104, "dielectric_dependent_pbe0_with_vibrations": 3.787}, "cations": {"Sc": {"anions_around": 6.125, "median_bond_angstrom": 2.141}, "Zr": {"anions_around": 5.969, "median_bond_angstrom": 2.143}}, "largest_force_left_ev_angstrom": 0.011, "structure_from_learned_potential": {"lattice_angstrom": [[11.054, 0.0, 0.0], [0.0, 11.054, 0.0], [0.0, 0.0, 11.054]], "sites_fractional": [["O", 0.0028, 0.2019, 0.2562], ["O", 0.5018, 0.1533, 0.883], ["O", 0.508, 0.2786, 0.3866], ["O", 0.0523, 0.707, 0.6809], ["O", 0.3417, 0.5391, 0.0636], ["O", 0.7145, 0.9573, 0.6844], ["Zr", 0.872, 0.6594, 0.6005], ["Zr", 0.392, 0.4377, 0.4593], ["Zr", 0.8372, 0.9515, 0.072], ["Zr", 0.6565, 0.2162, 0.8046], ["Zr", 0.6572, 0.6981, 0.0696], ["Sc", 0.1834, 0.3424, 0.6445], ["Zr", 0.8264, 0.7719, 0.3322], ["N", 0.1963, 0.4964, 0.78], ["O", 0.7573, 0.6325, 0.4388], ["O", 0.9686, 0.1489, 0.9928], ["Zr", 0.0913, 0.1271, 0.817], ["N", 0.1649, 0.9656, 0.424], ["O", 0.6655, 0.3892, 0.7191], ["Zr", 0.2523, 0.4048, 0.1642], ["O", 0.7203, 0.8507, 0.1947], ["O", 0.1686, 0.322, 0.0035], ["Zr", 0.8085, 0.2558, 0.0527], ["Sc", 0.2346, 0.6269, 0.6429], ["O", 0.8406, 0.6531, 0.9736], ["O", 0.2379, 0.7639, 0.1619], ["N", 0.2026, 0.7966, 0.8844], ["O", 0.4304, 0.4036, 0.8687], ["O", 0.7831, 0.6188, 0.2032], ["Zr", 0.3736, 0.8447, 0.7521], ["Zr", 0.1071, 0.8394, 0.2766], ["Zr", 0.0527, 0.4221, 0.8832], ["O", 0.2187, 0.4878, 0.5283], ["Zr", 0.1119, 0.1476, 0.1067], ["O", 0.0152, 0.0075, 0.6888], ["O", 0.7088, 0.1106, 0.4637], ["N", 0.4422, 0.7612, 0.3714], ["O", 0.9963, 0.6761, 0.2772], ["Zr", 0.395, 0.6664, 0.2166], ["O", 0.4562, 0.015, 0.3964], ["O", 0.7923, 0.1037, 0.1744], ["N", 0.2569, 0.2015, 0.7523], ["Zr", 0.8472, 0.0456, 0.5953], ["Zr", 0.108, 0.5502, 0.3789], ["O", 0.6803, 0.6316, 0.6692], ["Zr", 0.0039, 0.7427, 0.8751], ["N", 0.5067, 0.0494, 0.1597], ["Sc", 0.3843, 0.172, 0.625], ["N", 0.8958, 0.413, 0.9967], ["N", 0.303, 0.5065, 0.3085], ["Sc", 0.5803, 0.9815, 0.5537], ["N", 0.0532, 0.3015, 0.5066], ["O", 0.2347, 0.2184, 0.2493], ["Zr", 0.6302, 0.2979, 0.5287], ["N", 0.606, 0.5928, 0.9121], ["O", 0.1609, 0.9841, 0.1665], ["O", 0.1739, 0.7217, 0.4174], ["N", 0.4179, 0.9257, 0.9096], ["N", 0.2519, 0.8141, 0.6192], ["N", 0.788, 0.3473, 0.4522], ["Zr", 0.5069, 0.512, 0.7393], ["N", 0.0288, 0.2874, 0.7542], ["N", 0.4968, 0.7914, 0.1219], ["O", 0.4504, 0.3582, 0.6248], ["O", 0.8089, 0.203, 0.6777], ["O", 0.2838, 0.2414, 0.4907], ["Zr", 0.4244, 0.1798, 0.2551], ["Zr", 0.3407, 0.2344, 0.9222], ["Zr", 0.5597, 0.9995, 0.9906], ["Zr", 0.255, 0.6129, 0.918], ["N", 0.9127, 0.8204, 0.4995], ["O", 0.8526, 0.7685, 0.7576], ["Sc", 0.7076, 0.4865, 0.3146], ["Zr", 0.2682, 0.9045, 0.0185], ["O", 0.9379, 0.8962, 0.2268], ["Sc", 0.5144, 0.4442, 0.0313], ["O", 0.5706, 0.1577, 0.645], ["Zr", 0.7724, 0.5007, 0.8784], ["O", 0.9729, 0.5331, 0.5112], ["N", 0.6951, 0.8654, 0.9583], ["O", 0.7608, 0.3347, 0.212], ["Sc", 0.9477, 0.564, 0.1144], ["Zr", 0.8318, 0.1962, 0.3365], ["O", 0.4255, 0.5865, 0.5799], ["Zr", 0.329, 0.8841, 0.4658], ["O", 0.9724, 0.8922, 0.9698], ["N", 0.0746, 0.598, 0.9757], ["O", 0.5596, 0.5522, 0.1786], ["O", 0.4005, 0.9907, 0.6182], ["O", 0.9435, 0.0895, 0.4489], ["O", 0.3865, 0.6594, 0.7875], ["O", 0.0756, 0.4588, 0.2191], ["Zr", 0.076, 0.8669, 0.5763], ["O", 0.6616, 0.8542, 0.4287], ["O", 0.5362, 0.8127, 0.6519], ["O", 0.5739, 0.4889, 0.4428], ["Zr", 0.6792, 0.7942, 0.7825], ["Zr", 0.915, 0.3628, 0.6017], ["Sc", 0.5793, 0.682, 0.5052], ["N", 0.2189, 0.0877, 0.9626], ["N", 0.4105, 0.2999, 0.1081], ["O", 0.903, 0.5056, 0.7451], ["Zr", 0.5499, 0.8973, 0.2731], ["O", 0.7318, 0.1131, 0.9393], ["O", 0.6704, 0.3439, 0.9532], ["Zr", 0.1203, 0.1672, 0.4055]]}, "structure_after_r2scan": {"lattice_angstrom": [[11.877, 0.302, 0.149], [0.302, 10.744, -0.234], [0.149, -0.234, 10.87]], "sites_fractional": [["O", 0.017, 0.1958, 0.2519], ["O", 0.4901, 0.1034, 0.9117], ["O", 0.5034, 0.2889, 0.4485], ["O", 0.0645, 0.669, 0.5983], ["O", 0.3317, 0.5408, 0.0758], ["O", 0.7407, 0.9832, 0.7023], ["Zr", 0.8909, 0.6536, 0.5804], ["Zr", 0.4265, 0.4812, 0.4772], ["Zr", 0.7969, 0.9797, 0.084], ["Zr", 0.6562, 0.1158, 0.8486], ["Zr", 0.6527, 0.647, 0.0729], ["Sc", 0.2111, 0.3652, 0.66], ["Zr", 0.8203, 0.7918, 0.3235], ["N", 0.1599, 0.4907, 0.8039], ["O", 0.7781, 0.6368, 0.4382], ["O", 0.9891, 0.2682, 0.0001], ["Zr", 0.1267, 0.1131, 0.7536], ["N", 0.146, 0.9706, 0.4112], ["O", 0.6251, 0.4205, 0.685], ["Zr", 0.2862, 0.3994, 0.1858], ["O", 0.7052, 0.862, 0.1911], ["O", 0.2215, 0.3137, 0.0198], ["Zr", 0.8107, 0.2851, 0.0362], ["Sc", 0.1999, 0.6513, 0.7031], ["O", 0.7716, 0.6858, 0.9255], ["O", 0.2164, 0.7685, 0.1334], ["N", 0.1323, 0.7556, 0.8816], ["O", 0.419, 0.3625, 0.8871], ["O", 0.7849, 0.6274, 0.2015], ["Zr", 0.4019, 0.8127, 0.724], ["Zr", 0.0751, 0.8653, 0.2572], ["Zr", 0.0003, 0.4093, 0.866], ["O", 0.2538, 0.5308, 0.5618], ["Zr", 0.1168, 0.1822, 0.09], ["O", 0.0222, 0.9965, 0.663], ["O", 0.741, 0.0943, 0.4644], ["N", 0.4021, 0.8031, 0.3651], ["O", 0.9705, 0.7156, 0.2455], ["Zr", 0.3528, 0.6879, 0.2207], ["O", 0.5071, 0.0378, 0.4164], ["O", 0.7628, 0.1473, 0.1772], ["N", 0.2825, 0.1885, 0.7253], ["Zr", 0.8668, 0.0385, 0.5844], ["Zr", 0.1376, 0.5412, 0.4226], ["O", 0.7297, 0.6492, 0.6743], ["Zr", 0.9603, 0.7304, 0.9168], ["N", 0.4636, 0.0208, 0.1752], ["Sc", 0.4193, 0.1845, 0.5921], ["N", 0.8329, 0.4308, 0.9315], ["N", 0.3238, 0.5267, 0.3305], ["Sc", 0.5995, 0.9776, 0.5646], ["N", 0.1221, 0.3383, 0.493], ["O", 0.2402, 0.214, 0.2407], ["Zr", 0.6756, 0.2768, 0.5568], ["N", 0.5818, 0.5517, 0.9112], ["O", 0.1296, 0.9938, 0.1369], ["O", 0.1423, 0.7298, 0.382], ["N", 0.3662, 0.8825, 0.9021], ["N", 0.2512, 0.8315, 0.6243], ["N", 0.7916, 0.3448, 0.4401], ["Zr", 0.4664, 0.4982, 0.7754], ["N", 0.0489, 0.2767, 0.724], ["N", 0.5048, 0.755, 0.13], ["O", 0.3943, 0.3764, 0.6384], ["O", 0.8082, 0.2247, 0.6642], ["O", 0.3075, 0.1375, 0.452], ["Zr", 0.4238, 0.1703, 0.2924], ["Zr", 0.3366, 0.2001, 0.9014], ["Zr", 0.4965, 0.93, 0.0111], ["Zr", 0.1954, 0.5862, 0.9612], ["N", 0.9048, 0.8446, 0.4986], ["O", 0.8947, 0.777, 0.7522], ["Sc", 0.7269, 0.4884, 0.3138], ["Zr", 0.2069, 0.8945, 0.9808], ["O", 0.9034, 0.954, 0.2597], ["Sc", 0.5267, 0.3935, 0.0362], ["O", 0.5779, 0.1519, 0.6673], ["Zr", 0.7326, 0.5067, 0.8083], ["O", 0.9662, 0.5127, 0.4638], ["N", 0.6639, 0.9344, 0.9417], ["O", 0.8496, 0.374, 0.2046], ["Sc", 0.9593, 0.5349, 0.177], ["Zr", 0.8545, 0.1968, 0.3239], ["O", 0.4694, 0.6226, 0.6145], ["Zr", 0.3199, 0.9363, 0.4745], ["O", 0.9341, 0.8796, 0.02], ["N", 0.0245, 0.5682, 0.0042], ["O", 0.6251, 0.4858, 0.1534], ["O", 0.4253, 0.9778, 0.621], ["O", 0.9627, 0.1593, 0.4772], ["O", 0.3449, 0.641, 0.8098], ["O", 0.1113, 0.4718, 0.2424], ["Zr", 0.083, 0.8485, 0.5427], ["O", 0.6484, 0.8351, 0.4351], ["O", 0.5783, 0.8253, 0.6863], ["O", 0.5787, 0.5353, 0.4135], ["Zr", 0.7241, 0.8163, 0.7911], ["Zr", 0.9516, 0.3461, 0.5657], ["Sc", 0.6195, 0.6757, 0.5321], ["N", 0.1837, 0.0839, 0.9263], ["N", 0.44, 0.3067, 0.172], ["O", 0.9067, 0.4912, 0.7055], ["Zr", 0.5398, 0.885, 0.2873], ["O", 0.811, 0.1084, 0.9416], ["O", 0.6502, 0.2773, 0.9547], ["Zr", 0.1351, 0.173, 0.3918]]}, "run_times": ["r²SCAN and HSE06 on the channel's crystal in our DFT code (4 atoms): 11 s on 16 vCPUs (Intel Xeon).", "melt, quench and vibrations of the glass with PET-MAD, 6 runs (106 atoms): 1,430 to 2,281 s each on 4 vCPUs (AMD EPYC, Intel Xeon).", "r²SCAN relaxation of the glass in our DFT code, 6 runs (106 atoms): 239 to 864 s each on 16 vCPUs (Intel Xeon).", "levels of the glass in our DFT code, once with HSE06 and twice with dielectric-dependent PBE0, 6 runs (106 atoms): 340 to 555 s each on 16 vCPUs (Intel Xeon).", "melt and quench of the insulator on the channel with PET-MAD, 10 runs (282 atoms): 1,358 to 2,262 s each on 16 vCPUs (AMD EPYC).", "r²SCAN relaxation of the stack in our DFT code, 10 runs (372 atoms): 387 to 664 s each on 16 vCPUs (Intel Xeon)."]}